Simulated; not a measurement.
{"formula": "PrAuSb2", "space_group": "P4/nmm", "property": "Seebeck coefficient against doping and temperature", "of": {"carriers": "electrons"}, "method": {"name": "Boltzmann equation at a constant relaxation time, on r²SCAN's bands with spin–orbit coupling and without rVV10", "program": "VASP 6.6.1 and BoltzTraP2 26.3.1", "known_error": "In our tests on six undoped semimetals at 300 K, it had the wrong sign in four, and missed the measured coefficients by 9 to 177 μV/K. In later tests with our DFT code on ScAs and WSi₂, whose bands overlap by over 1 eV, it had the right signs, and missed their small coefficients by up to 7 μV/K. Our only test on a doped crystal whose bands overlap by over 0.1 eV in r²SCAN was Cu₃SbSe₄, which is really a semiconductor, and there it missed measured coefficients by up to 340 μV/K."}, "notes": ["The bands are VASP's, with its own PAW files, since our DFT code can't give spin–orbit coupling with the PAW files that we made to hold 4f in the core. So their gap without the coupling can differ from the ground state's.", "Each mass is that of one parabolic band with as many electrons and the same conductivity or Seebeck coefficient. Those are of the electrons alone, and count the undoped crystal's own among them.", "The values without an axis are for grains of all orientations side by side.", "While one sign of carrier conducts, the coefficient depends on how the relaxation time changes with energy, and not on its length. The second set of values has scattering in proportion to the density of states, which in doped crystals missed measurements by more, nearly always falling short, and sometimes had the wrong sign. Among undoped semimetals it had the measured sign in CoSi, NbP, NbAs, TaAs and ScAs, but on r²SCAN's bands not in Fe₂VAl.", "Doping only moves the Fermi level in the static crystal's bands, which is crude at 10²¹ per cm³. Phonon drag and polarons are left out, and whether the crystal can be so doped or so heated isn't calculated.", "The remaining notes are on the crystal's structure and ground state.", "Pr is calculated as trivalent, with its 4f electrons held in the core, so their moment and levels are left out. Its PAW file is pslibrary's, regenerated with an added f projector that was set by agreement with VASP.", "The ground state's values with spin–orbit coupling are our DFT code's without it, plus the changes that VASP finds in r²SCAN, since our DFT code can't add it with our PAW files that hold 4f electrons in the core."], "caution": "Some of these results are doubtful; see the notes after them.", "structure": {"origin_choice": 2, "cell": {"a": 4.403, "c": 10.494}, "sites": [["Pr", "2c", 0.25, 0.25, 0.2564], ["Au", "2a", 0.75, 0.25, 0], ["Sb", "2b", 0.75, 0.25, 0.5], ["Sb", "2c", 0.25, 0.25, 0.8286]], "relaxed_in": "r²SCAN+rVV10", "starting_structure": "a calculated one from the Materials Project"}, "values": {"seebeck_coefficient_microvolt_per_K": null}, "ground_state": {"method": "r²SCAN+rVV10", "program": "our DFT code", "energy_above_hull_meV_per_atom": 31, "magnetic_order_without_4f_moments": "none"}, "notes_on_the_results": {"notes": ["The interpolation misses further points by about 14 meV, which is more than our check allows. So the figures are only a guide, and aren't counted as this crystal's values.", "The undoped crystal's own electrons and holes change the coefficient by 10 μV/K or more up to 10²¹ per cm³ at 300 K, up to 10²¹ at 600 K and up to 10²¹ at 900 K, and the second set's often at heavier doping and lower temperature too. Those values hang on the overlap, and on giving electrons and holes the same relaxation time. r²SCAN can close a real gap.", "The bands have an overlap of 1.18 eV, against an overlap of 1.07 eV without spin–orbit coupling. A narrow gap or an overlap can change much with the method, and these results with it. The 4f electrons of Pr are held in the core. That leaves out their moments, which would scatter the carriers, and their levels, which may lie in the gap and trap them.", "Within 0.3 eV of their bottom, the conduction bands have minima at a point near k = (0.46, 0, 0) (4 valleys) and at a point near k = (0.21, 0.18, 0.47) (4 valleys, 0.29 eV higher). Here k is in the reciprocal axes of the conventional cell. Valleys with a barrier of under 15 meV between them count as one.", "BoltzTraP2 interpolated the bands from 668 k-points that symmetry leaves distinct, and misses further points in and around the overlap by about 14 meV.", "If the real crystal has a gap, even HSE06 may leave it too narrow or closed, since the structure was relaxed without one, which can move the bonds that set it.", "The undoped values hang on the overlap, and the coefficient above all on the assumption that electrons and holes have the same relaxation time.", "The highest power factor is sought among the dopings of 10¹⁷ to 10²¹ per cm³ that give the coefficient the carriers' own sign, and leave the Fermi level within 0.5 eV of the overlap. At 300, 600 and 900 K it is still rising at one of those limits. At 300, 600 and 900 K its coefficient is under 100 μV/K in size, so the carriers' own conduction of heat would leave a poor thermoelectric."]}, "run_times": {"this_property": ["VASP, r²SCAN single point, 2 runs (8 atoms): 2.1 min (32 k-points, light settings) and 7.1 min (256 k-points) on 4 vCPUs (AMD EPYC).", "VASP, r²SCAN single point with band energies (8 atoms, 256 k-points, bands at 72 k-points): 6.2 min on 16 vCPUs (AMD EPYC).", "VASP, r²SCAN+SOC single point with band energies, 4 runs (8 atoms, 256 k-points): from 32 min (bands at 30 k-points) to 84 min (bands at 269 k-points) on 16 vCPUs, summing to 4.1 h.", "BoltzTraP2, band interpolation and Boltzmann transport (8 atoms, 22 bands, 668 irreducible k-points): 26 s on 4 vCPUs (AMD EPYC).", "BoltzTraP2, band interpolation and search for valleys (8 atoms, 22 bands, 668 irreducible k-points): 19 s on 4 vCPUs (AMD EPYC).", "Together these used 68 vCPU-hours."]}}